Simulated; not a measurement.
{"formula": "VOF2", "space_group": "P1", "property": "relaxed structure and formation energy", "method": {"name": "r²SCAN+U (U = 1 eV on V)", "program": "dft", "known_error": "On oxides and halides with a U in our tests, it missed measured formation enthalpies by 0.03 eV per atom and volumes by 1% on average. Its competing phases and elements may have used any of our builds. Put on one zero, their energies agreed within 0.13 meV per atom in nine of ten, but about one magnetic run in fifty ended in another state."}, "notes": ["DFT took every step of the relaxation. No distortion of lower symmetry was looked for, except any that an order of spins or orbitals brings, so the crystal may be unstable against one.", "The hull is built from a list of measured and predicted phases of these elements, in the same method. Most of those were relaxed by a learned potential and then loosely by DFT, which in a few left the potential's cell as it was.", "The energies of the metals with a U, and of O₂, F₂ and Cl₂, each have a shift that is fitted to measured formation enthalpies.", "In our tests on fluorides of Cr and Co, the method favoured the metal's higher valence by about 0.2 eV per metal atom, which bears on the energy above the hull.", "A label such as V1 counts that element's sites, in the structure's order.", "The formation energy is relative to V's fitted energy, O₂'s fitted energy and F₂'s fitted energy.", "In our tests on five chlorides and bromides, the gap in r²SCAN with a U was up to 1.5 eV too narrow. We have tested no fluoride, whose gap may be several eV too narrow.", "r²SCAN+U can choose the wrong magnetic order, or give one to a crystal that really has none.", "A U can give moments to a compound with one d electron that really has none, as it does the metal SrVO₃, and VO₂, whose ions really pair."], "caution": "Some of these results are doubtful; see the notes after them.", "values": {"formation_energy_eV_per_atom": -2.859, "energy_above_hull_meV_per_atom": 21, "band_gap_eV": 1.31, "gap_is_direct": false, "least_direct_gap_eV": 1.34, "density_g_per_cm3": 3.49, "volume_Å3_per_atom": 12.49, "magnetic_order": "ferrimagnetic", "kind_of_order_is_decided_in_this_method": false, "net_moment_μB_per_formula_unit": 0.33, "dimensions_of_bonding": 3, "is_polar": true, "nearest_neighbours_Å": {"V–O": 1.61, "V–F": 1.92}, "neighbours": {"V1, V3, V4 and V6": "2 O (1 at 1.61 and 1 at 2.14 to 2.17 Å) and 4 F at 1.93 to 1.94 Å [VO₂F₄ octahedron, uneven bonds, angles 81 to 100°]", "V2 and V5": "2 O (1 at 1.64 and 1 at 1.94 to 1.96 Å) and 4 F at 1.92 to 2.05 Å [VO₂F₄ octahedron, uneven bonds, angles 82 to 99°]", "O1, O2, O3, O4, O5 and O6": "2 V (1 at 1.61 to 1.64 and 1 at 1.94 to 2.17 Å) (154 to 162° apart)", "F1, F2, F3, F4, F5, F6, F7, F8, F9, F10, F11 and F12": "2 V at 1.92 to 2.05 Å (136 to 161° apart)"}, "shortest_distances_of_other_pairs_Å": {"V–V": 3.54}, "lowest_mixture_of_other_formulas": [{"formula": "V4O5F7", "space_group": "P1", "share_of_atoms": 0.5, "formation_energy_eV_per_atom": -2.772, "structure_is_from": "the Materials Project"}, {"formula": "V4O3F9", "space_group": "P1", "share_of_atoms": 0.5, "formation_energy_eV_per_atom": -2.96, "structure_is_from": "the Materials Project"}], "energy_above_that_mixture_meV_per_atom": 7}, "measured": ["Measured on VOF2 (phase not stated): density 3.396 g/cm³ (293 K, pycnometry)."], "structure": {"cell": {"a": 5.095, "b": 5.305, "c": 11.574, "alpha": 100.88, "beta": 102.41, "gamma": 89.98}, "sites": [["V", "1a", 0, 0, 0], ["V", "1a", 0.1535, 0.1074, 0.3269], ["V", "1a", 0.333, 0.3304, 0.6684], ["V", "1a", 0.4857, 0.5057, 0.9936], ["V", "1a", 0.6562, 0.6468, 0.3332], ["V", "1a", 0.8189, 0.8352, 0.6609], ["O", "1a", 0.2581, 0.1921, 0.022], ["O", "1a", 0.3823, 0.8999, 0.3011], ["O", "1a", 0.5928, 0.5216, 0.6934], ["O", "1a", 0.6548, 0.7442, 0.9734], ["O", "1a", 0.908, 0.8548, 0.3536], ["O", "1a", 0.9842, 0.0745, 0.6392], ["F", "1a", 0.0621, 0.5691, 0.6233], ["F", "1a", 0.1841, 0.6952, 0.0374], ["F", "1a", 0.2712, 0.398, 0.8311], ["F", "1a", 0.3051, 0.205, 0.4981], ["F", "1a", 0.3279, 0.409, 0.3035], ["F", "1a", 0.5119, 0.0207, 0.7012], ["F", "1a", 0.6093, 0.7155, 0.4985], ["F", "1a", 0.6421, 0.5239, 0.163], ["F", "1a", 0.727, 0.2369, 0.9535], ["F", "1a", 0.8578, 0.3517, 0.3635], ["F", "1a", 0.944, 0.0681, 0.1633], ["F", "1a", 0.978, 0.8602, 0.8308]], "relaxed_in": "r²SCAN+U (U = 1 eV on V)", "before_relaxation": {"source": "a calculated one from the Materials Project", "space_group": "P1", "cell": {"a": 5.052, "b": 5.292, "c": 11.511, "alpha": 100.52, "beta": 102.33, "gamma": 90.18}, "sites": [["V", "1a", 0, 0, 0], ["V", "1a", 0.1523, 0.1071, 0.3277], ["V", "1a", 0.3326, 0.3301, 0.6685], ["V", "1a", 0.4859, 0.5058, 0.9932], ["V", "1a", 0.6541, 0.6477, 0.3324], ["V", "1a", 0.8189, 0.8344, 0.6607], ["O", "1a", 0.2648, 0.1957, 0.0242], ["O", "1a", 0.3895, 0.9005, 0.3007], ["O", "1a", 0.5988, 0.525, 0.696], ["O", "1a", 0.655, 0.7494, 0.9705], ["O", "1a", 0.9165, 0.8566, 0.3551], ["O", "1a", 0.9848, 0.0784, 0.6367], ["F", "1a", 0.0648, 0.5717, 0.6208], ["F", "1a", 0.1852, 0.6962, 0.0398], ["F", "1a", 0.2653, 0.399, 0.831], ["F", "1a", 0.316, 0.2085, 0.4982], ["F", "1a", 0.3255, 0.4096, 0.3002], ["F", "1a", 0.5126, 0.0212, 0.7035], ["F", "1a", 0.6043, 0.7155, 0.4987], ["F", "1a", 0.6534, 0.5269, 0.1627], ["F", "1a", 0.7307, 0.241, 0.951], ["F", "1a", 0.8579, 0.3513, 0.3652], ["F", "1a", 0.9399, 0.0677, 0.1633], ["F", "1a", 0.989, 0.8635, 0.8307]]}}, "notes_on_the_results": {"notes": ["Through its 2 O and 4 F, each V shares corners with 6 V (V–F/O–V 136 to 162°).", "The crystal lies 21 meV per atom above another structure of this formula, one from our own calculations in space group Cc. That structure has a formation energy of −2.880 eV per atom and 12.3 Å³ per atom, and is listed with 8 atoms in its primitive cell. On its own mesh of k-points, that structure's gap is 1.3 eV in r²SCAN+U (a full calculation may find another magnetic order, and a gap that differs by about 1 eV).", "The magnetic order is undecided, since the lowest states are too close to rank with confidence.", "Occupations of the d shells' natural orbitals, out of 1 for each spin, with U = 1 eV on V: V1, majority 0.98, 0.35, 0.29, 0.28, 0.19 and minority 0.31, 0.22, 0.21, 0.19, 0.08; V2, majority 0.95, 0.36, 0.30, 0.28, 0.21 and minority 0.29, 0.21, 0.20, 0.19, 0.08; V3, majority 0.98, 0.35, 0.29, 0.28, 0.19 and minority 0.31, 0.22, 0.21, 0.19, 0.08; V4, majority 0.98, 0.35, 0.29, 0.28, 0.19 and minority 0.31, 0.22, 0.21, 0.19, 0.08. Other sites are left out.", "The electrons with a U may settle in several states, and this is the lowest that a search found in this cell.", "The band gap is indirect, from a point near k = (0.25, 0.29, 0.2) to a point near k = (0.01, 0.17, 0.35). Both edges of the gap belong to the majority spin. The least direct gap within one spin lies at a point near k = (0.01, 0.17, 0.35). Here k is in the reciprocal axes of the conventional cell."]}, "run_times": {"relaxation_and_ground_state": ["The learned potential PET-OMat, first guess at the structure, which DFT may not use (24 atoms): 14 s on 4 vCPUs (Intel Xeon).", "r²SCAN+U single point, 128 runs (spin-polarised): from 6 s (24 atoms, 24 k-points, light settings) to 5.4 min (48 atoms, 96 k-points) on 16 vCPUs, summing to 61 min.", "r²SCAN+U single point, 2 runs (24 atoms, 24 k-points, light settings): 23 s each on 4 vCPUs (Intel Xeon).", "r²SCAN+U search for the lowest filling of the orbitals, 4 runs (24 atoms, spin-polarised, light settings): from 36 s to 2.8 min (both of those: 12 k-points) on 4 vCPUs, summing to 5.0 min.", "r²SCAN+U relaxation, 5 runs (spin-polarised): from 24 s (24 atoms, 36 k-points, 8 steps) to 58 s (24 atoms, 36 k-points, 5 steps) on 16 vCPUs, summing to 3.3 min.", "r²SCAN+U single point with band energies, 2 runs (24 atoms, 192 k-points, spin-polarised): 1.8 min (bands at 142 k-points) and 2.8 min (bands at 53 k-points) on 16 vCPUs.", "Together these used 19 vCPU-hours."]}}